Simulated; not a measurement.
{"material": "amorphous Sr₀.₈Al₀.₂O₀.₆₇N₀.₂₉ on 4H-SiC", "family": "amorphous insulators on GaN and silicon carbide", "design": {"channel": "4H-SiC", "host": "Sr", "guest": "Al", "share": 0.2, "nitrogen": 0.3}, "what": "one periodic stack of amorphous Sr₀.₈Al₀.₂O₀.₆₇N₀.₂₉ and 4H-SiC(0001), with two interfaces", "formula": "Al10Sr42C120H24N18O42Si120", "method": "Quenched from the melt with the learned potential PET-MAD, and partly relaxed in r²SCAN with the channel's inner planes held. The barriers use this stack's line-up, HSE06 edges for the channel, and dielectric-dependent PBE0 edges for the vibrating glass. The channel is two mirrored halves, whose backs are capped with hydrogen and face each other across a gap.", "check_against_measurements": {"summary": "Barriers for holes were compared with 18 photoemission values from three groups, mostly of simple oxides on GaN. A change of insulator within one group's values was 0.63 eV off, against 1.03 eV for predicting no change, but among the metal oxides alone it was hardly better than predicting no change. Barriers for electrons failed the same check (1.6 eV off, no better than no change), and oxynitrides, the interface's own dipole and the other properties are unchecked.", "properties": {"barrier for holes": {"bar": "missed, with an error in a change of 0.63 eV, where 0.5 was allowed and predicting no change gives 1.03", "least_change_taken_as_resolved": "0.65 eV"}}, "failed": {"barrier for electrons": "an error in a change of 1.63 eV, against a bar of 0.50 and 1.60 for predicting no change"}}, "known_limit": "Against 12 measured cases on GaN and SiC, ten of this method's conduction edges were within about 0.8 eV, as often high as low. MgO's was about 3 eV too low, and that of an oxide of Al and Ti 1.5 eV too high. So a change in the barrier for electrons between insulators was no better than predicting none.", "caveats": ["By our own rule, a cell is partly crystallised if its cations' strongest Bragg peak is over half a perfect crystal's. Glassy ones have 0.15 to 0.4 of it, and some lie between.", "The hybrid's gaps of these glasses can miss those of real films by about 2 eV either way. Silica's is 9.9 eV against a measured 8.9 (Afanas'ev and Stesmans, 2000), and MgO's barriers on GaN are 2.3 eV for holes and 0.1 for electrons, against a measured 1.2 and 2.8 (Supardan and colleagues, 2019)."], "quench_ps": 13.8, "partly_crystallised": false, "strongest_bragg_peak_of_the_cations": 0.324, "barriers_ev": {"electrons": null, "holes": null}, "r2scan_gap_at_one_k_point_ev": 0.047, "largest_force_left_ev_angstrom": 0.133, "structure_from_learned_potential": {"lattice_angstrom": [[9.228, 5.328, 0.0], [-9.228, 5.328, 0.0], [0.0, 0.0, 53.155]], "sites_fractional": [["Si", 0.9991, 0.5008, 0.5164], ["Si", 0.1687, 0.8367, 0.5081], ["Si", 0.9923, 0.0, 0.5153], ["Si", 0.1596, 0.3297, 0.5149], ["Si", 0.3371, 0.6807, 0.5166], ["Si", 0.3269, 0.1654, 0.5177], ["Si", 0.4933, 0.4993, 0.518], ["Si", 0.6718, 0.8297, 0.5174], ["Si", 0.5299, 0.0122, 0.5165], ["Si", 0.6654, 0.3383, 0.5163], ["Si", 0.8356, 0.666, 0.5169], ["Si", 0.7968, 0.1465, 0.5172], ["C", 0.1662, 0.6673, 0.5031], ["C", 0.342, 0.0032, 0.506], ["C", 0.163, 0.1644, 0.5039], ["C", 0.3293, 0.5047, 0.5052], ["C", 0.5066, 0.8354, 0.5041], ["C", 0.4935, 0.3336, 0.5052], ["C", 0.6656, 0.6617, 0.5048], ["C", 0.8273, 0.9985, 0.5035], ["C", 0.6641, 0.1785, 0.5005], ["C", 0.835, 0.5028, 0.5041], ["C", 0.9996, 0.8357, 0.5033], ["C", 0.9871, 0.3257, 0.5061], ["Si", 0.1665, 0.6659, 0.4675], ["Si", 0.3367, 0.0017, 0.4684], ["Si", 0.1663, 0.167, 0.4684], ["Si", 0.3329, 0.5009, 0.469], ["Si", 0.502, 0.8337, 0.4686], ["Si", 0.4989, 0.3336, 0.4692], ["Si", 0.6659, 0.665, 0.469], ["Si", 0.8318, 0.0002, 0.4684], ["Si", 0.6669, 0.1688, 0.467], ["Si", 0.833, 0.4998, 0.4686], ["Si", 0.9989, 0.8332, 0.4675], ["Si", 0.9964, 0.3306, 0.4693], ["C", 0.1667, 0.5, 0.4564], ["C", 0.3333, 0.8333, 0.4564], ["C", 0.1667, 1.0, 0.4564], ["C", 0.3333, 0.3333, 0.4564], ["C", 0.5, 0.6667, 0.4564], ["C", 0.5, 0.1667, 0.4564], ["C", 0.6667, 0.5, 0.4564], ["C", 0.8333, 0.8333, 0.4564], ["C", 0.6667, 1.0, 0.4564], ["C", 0.8333, 0.3333, 0.4564], ["C", 0.0, 0.6667, 0.4564], ["C", 0.0, 0.1667, 0.4564], ["Si", 0.1667, 0.5, 0.4208], ["Si", 0.3333, 0.8333, 0.4208], ["Si", 0.1667, 1.0, 0.4208], ["Si", 0.3333, 0.3333, 0.4208], ["Si", 0.5, 0.6667, 0.4208], ["Si", 0.5, 0.1667, 0.4208], ["Si", 0.6667, 0.5, 0.4208], ["Si", 0.8333, 0.8333, 0.4208], ["Si", 0.6667, 1.0, 0.4208], ["Si", 0.8333, 0.3333, 0.4208], ["Si", 0.0, 0.6667, 0.4208], ["Si", 0.0, 0.1667, 0.4208], ["C", 0.1667, 0.6667, 0.4089], ["C", 0.3333, 0.0, 0.4089], ["C", 0.1667, 0.1667, 0.4089], ["C", 0.3333, 0.5, 0.4089], ["C", 0.5, 0.8333, 0.4089], ["C", 0.5, 0.3333, 0.4089], ["C", 0.6667, 0.6667, 0.4089], ["C", 0.8333, 0.0, 0.4089], ["C", 0.6667, 0.1667, 0.4089], ["C", 0.8333, 0.5, 0.4089], ["C", 0.0, 0.8333, 0.4089], ["C", 0.0, 0.3333, 0.4089], ["Si", 0.1667, 0.6667, 0.3734], ["Si", 0.3333, 0.0, 0.3734], ["Si", 0.1667, 0.1667, 0.3734], ["Si", 0.3333, 0.5, 0.3734], ["Si", 0.5, 0.8333, 0.3734], ["Si", 0.5, 0.3333, 0.3734], ["Si", 0.6667, 0.6667, 0.3734], ["Si", 0.8333, 0.0, 0.3734], ["Si", 0.6667, 0.1667, 0.3734], ["Si", 0.8333, 0.5, 0.3734], ["Si", 0.0, 0.8333, 0.3734], ["Si", 0.0, 0.3333, 0.3734], ["C", 1.0, 0.5, 0.3617], ["C", 0.1667, 0.8333, 0.3617], ["C", 0.0, 0.0, 0.3617], ["C", 0.1667, 0.3333, 0.3617], ["C", 0.3333, 0.6667, 0.3617], ["C", 0.3333, 0.1667, 0.3617], ["C", 0.5, 0.5, 0.3617], ["C", 0.6667, 0.8333, 0.3617], ["C", 0.5, 1.0, 0.3617], ["C", 0.6667, 0.3333, 0.3617], ["C", 0.8333, 0.6667, 0.3617], ["C", 0.8333, 0.1667, 0.3617], ["Si", 1.0, 0.5, 0.3261], ["Si", 0.1667, 0.8333, 0.3261], ["Si", 0.0, 0.0, 0.3261], ["Si", 0.1667, 0.3333, 0.3261], ["Si", 0.3333, 0.6667, 0.3261], ["Si", 0.3333, 0.1667, 0.3261], ["Si", 0.5, 0.5, 0.3261], ["Si", 0.6667, 0.8333, 0.3261], ["Si", 0.5, 1.0, 0.3261], ["Si", 0.6667, 0.3333, 0.3261], ["Si", 0.8333, 0.6667, 0.3261], ["Si", 0.8333, 0.1667, 0.3261], ["C", 0.1667, 0.6667, 0.3142], ["C", 0.3333, 0.0, 0.3142], ["C", 0.1667, 0.1667, 0.3142], ["C", 0.3333, 0.5, 0.3142], ["C", 0.5, 0.8333, 0.3142], ["C", 0.5, 0.3333, 0.3142], ["C", 0.6667, 0.6667, 0.3142], ["C", 0.8333, 0.0, 0.3142], ["C", 0.6667, 0.1667, 0.3142], ["C", 0.8333, 0.5, 0.3142], ["C", 0.0, 0.8333, 0.3142], ["C", 0.0, 0.3333, 0.3142], ["H", 0.1667, 0.6667, 0.2941], ["H", 0.3333, 0.0, 0.2941], ["H", 0.1667, 0.1667, 0.2941], ["H", 0.3333, 0.5, 0.2941], ["H", 0.5, 0.8333, 0.2941], ["H", 0.5, 0.3333, 0.2941], ["H", 0.6667, 0.6667, 0.2941], ["H", 0.8333, 0.0, 0.2941], ["H", 0.6667, 0.1667, 0.2941], ["H", 0.8333, 0.5, 0.2941], ["H", 0.0, 0.8333, 0.2941], ["H", 0.0, 0.3333, 0.2941], ["Si", 0.0003, 0.5046, 0.9979], ["Si", 0.1616, 0.832, 0.9964], ["Si", 0.9948, 0.997, 0.0002], ["Si", 0.1693, 0.3343, 0.0061], ["Si", 0.3423, 0.6682, 0.9961], ["Si", 0.3409, 0.1732, 0.9976], ["Si", 0.5232, 0.5024, 0.0023], ["Si", 0.6688, 0.8438, 0.0004], ["Si", 0.4968, 0.0026, 0.9978], ["Si", 0.6675, 0.3572, 0.0013], ["Si", 0.8138, 0.651, 0.0022], ["Si", 0.8337, 0.172, 0.0004], ["C", 0.1712, 0.668, 0.009], ["C", 0.3288, 0.0005, 0.01], ["C", 0.167, 0.1648, 0.0105], ["C", 0.3423, 0.5004, 0.0096], ["C", 0.5006, 0.8378, 0.011], ["C", 0.4967, 0.3309, 0.0144], ["C", 0.6667, 0.6793, 0.0137], ["C", 0.8341, 0.0057, 0.0125], ["C", 0.666, 0.1765, 0.0097], ["C", 0.8403, 0.503, 0.0138], ["C", 0.9925, 0.8274, 0.0101], ["C", 0.003, 0.3388, 0.0112], ["Si", 0.1681, 0.6681, 0.0459], ["Si", 0.3325, 0.9996, 0.0462], ["Si", 0.1672, 0.1656, 0.0475], ["Si", 0.3355, 0.5009, 0.0474], ["Si", 0.4993, 0.8343, 0.0467], ["Si", 0.4993, 0.3318, 0.0487], ["Si", 0.6668, 0.6694, 0.0486], ["Si", 0.8328, 0.0003, 0.0477], ["Si", 0.6657, 0.1686, 0.0467], ["Si", 0.835, 0.5004, 0.0484], ["Si", 0.9987, 0.8315, 0.0468], ["Si", 0.0, 0.3347, 0.0477], ["C", 0.1667, 0.5, 0.0591], ["C", 0.3333, 0.8333, 0.0591], ["C", 0.1667, 1.0, 0.0591], ["C", 0.3333, 0.3333, 0.0591], ["C", 0.5, 0.6667, 0.0591], ["C", 0.5, 0.1667, 0.0591], ["C", 0.6667, 0.5, 0.0591], ["C", 0.8333, 0.8333, 0.0591], ["C", 0.6667, 1.0, 0.0591], ["C", 0.8333, 0.3333, 0.0591], ["C", 0.0, 0.6667, 0.0591], ["C", 0.0, 0.1667, 0.0591], ["Si", 0.1667, 0.5, 0.0947], ["Si", 0.3333, 0.8333, 0.0947], ["Si", 0.1667, 1.0, 0.0947], ["Si", 0.3333, 0.3333, 0.0947], ["Si", 0.5, 0.6667, 0.0947], ["Si", 0.5, 0.1667, 0.0947], ["Si", 0.6667, 0.5, 0.0947], ["Si", 0.8333, 0.8333, 0.0947], ["Si", 0.6667, 1.0, 0.0947], ["Si", 0.8333, 0.3333, 0.0947], ["Si", 0.0, 0.6667, 0.0947], ["Si", 0.0, 0.1667, 0.0947], ["C", 0.1667, 0.6667, 0.1066], ["C", 0.3333, 0.0, 0.1066], ["C", 0.1667, 0.1667, 0.1066], ["C", 0.3333, 0.5, 0.1066], ["C", 0.5, 0.8333, 0.1066], ["C", 0.5, 0.3333, 0.1066], ["C", 0.6667, 0.6667, 0.1066], ["C", 0.8333, 0.0, 0.1066], ["C", 0.6667, 0.1667, 0.1066], ["C", 0.8333, 0.5, 0.1066], ["C", 0.0, 0.8333, 0.1066], ["C", 0.0, 0.3333, 0.1066], ["Si", 0.1667, 0.6667, 0.1421], ["Si", 0.3333, 0.0, 0.1421], ["Si", 0.1667, 0.1667, 0.1421], ["Si", 0.3333, 0.5, 0.1421], ["Si", 0.5, 0.8333, 0.1421], ["Si", 0.5, 0.3333, 0.1421], ["Si", 0.6667, 0.6667, 0.1421], ["Si", 0.8333, 0.0, 0.1421], ["Si", 0.6667, 0.1667, 0.1421], ["Si", 0.8333, 0.5, 0.1421], ["Si", 0.0, 0.8333, 0.1421], ["Si", 0.0, 0.3333, 0.1421], ["C", 1.0, 0.5, 0.1538], ["C", 0.1667, 0.8333, 0.1538], ["C", 0.0, 0.0, 0.1538], ["C", 0.1667, 0.3333, 0.1538], ["C", 0.3333, 0.6667, 0.1538], ["C", 0.3333, 0.1667, 0.1538], ["C", 0.5, 0.5, 0.1538], ["C", 0.6667, 0.8333, 0.1538], ["C", 0.5, 1.0, 0.1538], ["C", 0.6667, 0.3333, 0.1538], ["C", 0.8333, 0.6667, 0.1538], ["C", 0.8333, 0.1667, 0.1538], ["Si", 1.0, 0.5, 0.1895], ["Si", 0.1667, 0.8333, 0.1895], ["Si", 0.0, 0.0, 0.1895], ["Si", 0.1667, 0.3333, 0.1895], ["Si", 0.3333, 0.6667, 0.1895], ["Si", 0.3333, 0.1667, 0.1895], ["Si", 0.5, 0.5, 0.1895], ["Si", 0.6667, 0.8333, 0.1895], ["Si", 0.5, 1.0, 0.1895], ["Si", 0.6667, 0.3333, 0.1895], ["Si", 0.8333, 0.6667, 0.1895], ["Si", 0.8333, 0.1667, 0.1895], ["C", 0.1667, 0.6667, 0.2013], ["C", 0.3333, 0.0, 0.2013], ["C", 0.1667, 0.1667, 0.2013], ["C", 0.3333, 0.5, 0.2013], ["C", 0.5, 0.8333, 0.2013], ["C", 0.5, 0.3333, 0.2013], ["C", 0.6667, 0.6667, 0.2013], ["C", 0.8333, 0.0, 0.2013], ["C", 0.6667, 0.1667, 0.2013], ["C", 0.8333, 0.5, 0.2013], ["C", 0.0, 0.8333, 0.2013], ["C", 0.0, 0.3333, 0.2013], ["H", 0.1667, 0.6667, 0.2215], ["H", 0.3333, 0.0, 0.2215], ["H", 0.1667, 0.1667, 0.2215], ["H", 0.3333, 0.5, 0.2215], ["H", 0.5, 0.8333, 0.2215], ["H", 0.5, 0.3333, 0.2215], ["H", 0.6667, 0.6667, 0.2215], ["H", 0.8333, 0.0, 0.2215], ["H", 0.6667, 0.1667, 0.2215], ["H", 0.8333, 0.5, 0.2215], ["H", 0.0, 0.8333, 0.2215], ["H", 0.0, 0.3333, 0.2215], ["O", 0.3391, 0.7143, 0.5465], ["Sr", 0.1477, 0.8672, 0.8118], ["N", 0.6563, 0.0617, 0.5422], ["Sr", 0.856, 0.3838, 0.5785], ["O", 0.0446, 0.6261, 0.8338], ["Sr", 0.2889, 0.7133, 0.6251], ["O", 0.9368, 0.8048, 0.7449], ["O", 0.3114, 0.0848, 0.7824], ["N", 0.8886, 0.074, 0.9218], ["O", 0.5138, 0.8337, 0.9199], ["O", 0.41, 0.5863, 0.5988], ["O", 0.2139, 0.516, 0.6558], ["Sr", 0.1493, 0.0476, 0.742], ["O", 0.9787, 0.5371, 0.9116], ["O", 0.3035, 0.1456, 0.5477], ["O", 0.6391, 0.3523, 0.8516], ["Sr", 0.8785, 0.7279, 0.6982], ["Sr", 0.1775, 0.9886, 0.6249], ["Sr", 0.1997, 0.6982, 0.9343], ["O", 0.3672, 0.9336, 0.597], ["N", 0.373, 0.6649, 0.9648], ["Sr", 0.8616, 0.9983, 0.6628], ["N", 0.6893, 0.6832, 0.5918], ["O", 0.7004, 0.7994, 0.6993], ["Sr", 0.2052, 0.0598, 0.6794], ["Sr", 0.0542, 0.2206, 0.8882], ["O", 0.9893, 0.9728, 0.8746], ["Sr", 0.2818, 0.366, 0.6318], ["Al", 0.1946, 0.0309, 0.8801], ["O", 0.0109, 0.1683, 0.7658], ["O", 0.0213, 0.8244, 0.6586], ["N", 0.9969, 0.8836, 0.5912], ["O", 0.6715, 0.3415, 0.5465], ["Sr", 0.4801, 0.6823, 0.6762], ["Sr", 0.1361, 0.3577, 0.6992], ["Al", 0.93, 0.281, 0.7601], ["N", 0.3725, 0.2057, 0.9662], ["O", 0.3887, 0.4859, 0.7053], ["O", 0.8618, 0.6819, 0.5471], ["Sr", 0.5409, 0.2635, 0.7535], ["N", 0.2066, 0.8958, 0.9006], ["Al", 0.551, 0.3598, 0.6264], ["Sr", 0.4735, 0.4965, 0.9444], ["O", 0.3691, 0.148, 0.7169], ["N", 0.986, 0.3936, 0.7318], ["O", 0.0235, 0.5201, 0.5464], ["Sr", 0.7962, 0.4545, 0.8167], ["Sr", 0.5014, 0.3574, 0.6891], ["O", 0.6842, 0.8635, 0.9681], ["Sr", 0.7342, 0.8455, 0.8998], ["Sr", 0.8158, 0.9845, 0.7325], ["Sr", 0.0994, 0.1348, 0.5765], ["Sr", 0.1259, 0.4738, 0.8219], ["O", 0.5791, 0.0309, 0.8129], ["Sr", 0.5752, 0.6074, 0.736], ["Sr", 0.4722, 0.169, 0.8241], ["O", 0.4591, 0.3561, 0.5967], ["O", 0.9826, 0.9964, 0.9695], ["Al", 0.852, 0.0263, 0.954], ["O", 0.4732, 0.496, 0.5486], ["N", 0.6786, 0.4927, 0.7802], ["N", 0.9632, 0.9478, 0.8134], ["N", 0.6671, 0.5099, 0.9788], ["Al", 0.4975, 0.1558, 0.9511], ["N", 0.4287, 0.21, 0.647], ["O", 0.6284, 0.8174, 0.7625], ["N", 0.5875, 0.2271, 0.9222], ["O", 0.0517, 0.6011, 0.6038], ["O", 0.0301, 0.0832, 0.7039], ["Sr", 0.8954, 0.556, 0.7504], ["O", 0.099, 0.1464, 0.6451], ["Sr", 0.8761, 0.6675, 0.6218], ["Sr", 0.0049, 0.6878, 0.8763], ["O", 0.8449, 0.1675, 0.9701], ["Sr", 0.8451, 0.2972, 0.9319], ["Al", 0.0439, 0.0379, 0.8427], ["O", 0.7059, 0.3482, 0.6167], ["Sr", 0.9741, 0.3698, 0.6353], ["N", 0.7291, 0.164, 0.7524], ["Al", 0.5243, 0.5251, 0.5804], ["Sr", 0.5458, 0.8592, 0.5762], ["Sr", 0.5452, 0.3687, 0.8893], ["Al", 0.5144, 0.8446, 0.9528], ["Sr", 0.1637, 0.0386, 0.9368], ["O", 0.5739, 0.5354, 0.6395], ["O", 0.9506, 0.3653, 0.7917], ["Sr", 0.1289, 0.7764, 0.5697], ["O", 0.0322, 0.3046, 0.5948], ["Sr", 0.8243, 0.0983, 0.8073], ["N", 0.4995, 0.9989, 0.9656], ["Sr", 0.5895, 0.0928, 0.6393], ["Sr", 0.4736, 0.0007, 0.8962], ["Sr", 0.7638, 0.2725, 0.7059], ["Al", 0.5829, 0.6848, 0.6195], ["Sr", 0.4865, 0.1688, 0.5743], ["O", 0.2588, 0.1997, 0.8976], ["O", 0.0552, 0.2213, 0.8399], ["Sr", 0.7862, 0.7641, 0.7845], ["O", 0.9714, 0.4941, 0.9678], ["N", 0.2292, 0.0535, 0.8457], ["Sr", 0.2084, 0.4885, 0.5689], ["O", 0.6921, 0.8155, 0.5474], ["N", 0.7139, 0.4733, 0.7159], ["O", 0.1379, 0.8265, 0.9659], ["O", 0.9711, 0.9808, 0.5451], ["Al", 0.8375, 0.8034, 0.5683], ["Sr", 0.5121, 0.9444, 0.7719], ["Sr", 0.8577, 0.6128, 0.9416], ["O", 0.6697, 0.6073, 0.9149], ["O", 0.8045, 0.194, 0.6652], ["N", 0.5736, 0.8328, 0.6348], ["Sr", 0.1781, 0.1942, 0.7973]]}, "structure_after_r2scan": {"lattice_angstrom": [[9.228, 5.328, 0.0], [-9.228, 5.328, 0.0], [0.0, 0.0, 53.155]], "sites_fractional": [["Si", 0.9984, 0.4976, 0.5164], ["Si", 0.1677, 0.8348, 0.5081], ["Si", 0.9934, 0.9979, 0.5156], ["Si", 0.1613, 0.3288, 0.5131], ["Si", 0.3373, 0.6775, 0.5168], ["Si", 0.3288, 0.1632, 0.5176], ["Si", 0.4949, 0.4961, 0.518], ["Si", 0.6733, 0.8272, 0.5175], ["Si", 0.5291, 0.0084, 0.5162], ["Si", 0.6657, 0.3349, 0.5164], ["Si", 0.8359, 0.6626, 0.5164], ["Si", 0.7975, 0.1431, 0.517], ["C", 0.1662, 0.6659, 0.5035], ["C", 0.3413, 0.0003, 0.506], ["C", 0.1643, 0.1626, 0.5039], ["C", 0.3307, 0.503, 0.5052], ["C", 0.5063, 0.8321, 0.5043], ["C", 0.4948, 0.3311, 0.5051], ["C", 0.6656, 0.6591, 0.5047], ["C", 0.8287, 0.9964, 0.5036], ["C", 0.6646, 0.1753, 0.5006], ["C", 0.8348, 0.4992, 0.5039], ["C", 0.9995, 0.834, 0.5031], ["C", 0.988, 0.3234, 0.506], ["Si", 0.1663, 0.6658, 0.4676], ["Si", 0.3368, 0.0011, 0.4683], ["Si", 0.1665, 0.1667, 0.4682], ["Si", 0.3335, 0.5008, 0.4687], ["Si", 0.5021, 0.8332, 0.4688], ["Si", 0.4993, 0.3334, 0.4692], ["Si", 0.6659, 0.6644, 0.4691], ["Si", 0.8319, 0.9998, 0.4685], ["Si", 0.6669, 0.1683, 0.467], ["Si", 0.8328, 0.4992, 0.4687], ["Si", 0.9987, 0.833, 0.4675], ["Si", 0.9959, 0.3297, 0.469], ["C", 0.1667, 0.5, 0.4564], ["C", 0.3333, 0.8333, 0.4564], ["C", 0.1667, 1.0, 0.4564], ["C", 0.3333, 0.3333, 0.4564], ["C", 0.5, 0.6667, 0.4564], ["C", 0.5, 0.1667, 0.4564], ["C", 0.6667, 0.5, 0.4564], ["C", 0.8333, 0.8333, 0.4564], ["C", 0.6667, 1.0, 0.4564], ["C", 0.8333, 0.3333, 0.4564], ["C", 0.0, 0.6667, 0.4564], ["C", 0.0, 0.1667, 0.4564], ["Si", 0.1667, 0.5, 0.4208], ["Si", 0.3333, 0.8333, 0.4208], ["Si", 0.1667, 1.0, 0.4208], ["Si", 0.3333, 0.3333, 0.4208], ["Si", 0.5, 0.6667, 0.4208], ["Si", 0.5, 0.1667, 0.4208], ["Si", 0.6667, 0.5, 0.4208], ["Si", 0.8333, 0.8333, 0.4208], ["Si", 0.6667, 1.0, 0.4208], ["Si", 0.8333, 0.3333, 0.4208], ["Si", 0.0, 0.6667, 0.4208], ["Si", 0.0, 0.1667, 0.4208], ["C", 0.1667, 0.6667, 0.4089], ["C", 0.3333, 0.0, 0.4089], ["C", 0.1667, 0.1667, 0.4089], ["C", 0.3333, 0.5, 0.4089], ["C", 0.5, 0.8333, 0.4089], ["C", 0.5, 0.3333, 0.4089], ["C", 0.6667, 0.6667, 0.4089], ["C", 0.8333, 0.0, 0.4089], ["C", 0.6667, 0.1667, 0.4089], ["C", 0.8333, 0.5, 0.4089], ["C", 0.0, 0.8333, 0.4089], ["C", 0.0, 0.3333, 0.4089], ["Si", 0.1667, 0.6667, 0.3734], ["Si", 0.3333, 0.0, 0.3734], ["Si", 0.1667, 0.1667, 0.3734], ["Si", 0.3333, 0.5, 0.3734], ["Si", 0.5, 0.8333, 0.3734], ["Si", 0.5, 0.3333, 0.3734], ["Si", 0.6667, 0.6667, 0.3734], ["Si", 0.8333, 0.0, 0.3734], ["Si", 0.6667, 0.1667, 0.3734], ["Si", 0.8333, 0.5, 0.3734], ["Si", 0.0, 0.8333, 0.3734], ["Si", 0.0, 0.3333, 0.3734], ["C", 1.0, 0.5, 0.3617], ["C", 0.1667, 0.8333, 0.3617], ["C", 0.0, 0.0, 0.3617], ["C", 0.1667, 0.3333, 0.3617], ["C", 0.3333, 0.6667, 0.3617], ["C", 0.3333, 0.1667, 0.3617], ["C", 0.5, 0.5, 0.3617], ["C", 0.6667, 0.8333, 0.3617], ["C", 0.5, 1.0, 0.3617], ["C", 0.6667, 0.3333, 0.3617], ["C", 0.8333, 0.6667, 0.3617], ["C", 0.8333, 0.1667, 0.3617], ["Si", 1.0, 0.5, 0.3261], ["Si", 0.1667, 0.8333, 0.3261], ["Si", 0.0, 0.0, 0.3261], ["Si", 0.1667, 0.3333, 0.3261], ["Si", 0.3333, 0.6667, 0.3261], ["Si", 0.3333, 0.1667, 0.3261], ["Si", 0.5, 0.5, 0.3261], ["Si", 0.6667, 0.8333, 0.3261], ["Si", 0.5, 1.0, 0.3261], ["Si", 0.6667, 0.3333, 0.3261], ["Si", 0.8333, 0.6667, 0.3261], ["Si", 0.8333, 0.1667, 0.3261], ["C", 0.1667, 0.6667, 0.3142], ["C", 0.3333, 0.0, 0.3142], ["C", 0.1667, 0.1667, 0.3142], ["C", 0.3333, 0.5, 0.3142], ["C", 0.5, 0.8333, 0.3142], ["C", 0.5, 0.3333, 0.3142], ["C", 0.6667, 0.6667, 0.3142], ["C", 0.8333, 0.0, 0.3142], ["C", 0.6667, 0.1667, 0.3142], ["C", 0.8333, 0.5, 0.3142], ["C", 0.0, 0.8333, 0.3142], ["C", 0.0, 0.3333, 0.3142], ["H", 0.1667, 0.6667, 0.2941], ["H", 0.3333, 0.0, 0.2941], ["H", 0.1667, 0.1667, 0.2941], ["H", 0.3333, 0.5, 0.2941], ["H", 0.5, 0.8333, 0.2941], ["H", 0.5, 0.3333, 0.2941], ["H", 0.6667, 0.6667, 0.2941], ["H", 0.8333, 0.0, 0.2941], ["H", 0.6667, 0.1667, 0.2941], ["H", 0.8333, 0.5, 0.2941], ["H", 0.0, 0.8333, 0.2941], ["H", 0.0, 0.3333, 0.2941], ["Si", 0.0, 0.5024, 0.9979], ["Si", 0.1635, 0.8324, 0.9972], ["Si", 0.9967, 0.9959, 0.0004], ["Si", 0.1687, 0.3327, 0.0043], ["Si", 0.342, 0.666, 0.9964], ["Si", 0.3411, 0.1716, 0.9978], ["Si", 0.5234, 0.5018, 0.0026], ["Si", 0.6699, 0.8417, 0.0007], ["Si", 0.497, 0.9999, 0.9975], ["Si", 0.6675, 0.3553, 0.0013], ["Si", 0.8146, 0.65, 0.0017], ["Si", 0.8351, 0.1697, 0.0001], ["C", 0.1711, 0.6667, 0.0093], ["C", 0.3313, 0.0, 0.0104], ["C", 0.168, 0.1637, 0.0107], ["C", 0.3421, 0.4994, 0.0099], ["C", 0.5012, 0.8361, 0.011], ["C", 0.4967, 0.3296, 0.0145], ["C", 0.6679, 0.6784, 0.0138], ["C", 0.8351, 0.004, 0.0126], ["C", 0.6666, 0.174, 0.0093], ["C", 0.8404, 0.5018, 0.0136], ["C", 0.9935, 0.8265, 0.0105], ["C", 0.0019, 0.3368, 0.0113], ["Si", 0.168, 0.6673, 0.0458], ["Si", 0.333, 0.9997, 0.0462], ["Si", 0.1672, 0.1658, 0.0472], ["Si", 0.3351, 0.4999, 0.0472], ["Si", 0.4994, 0.8341, 0.0466], ["Si", 0.499, 0.3316, 0.0486], ["Si", 0.667, 0.6694, 0.0484], ["Si", 0.8331, 0.0002, 0.0476], ["Si", 0.6659, 0.1686, 0.0464], ["Si", 0.8354, 0.5005, 0.0482], ["Si", 0.9981, 0.8309, 0.0467], ["Si", 0.0002, 0.3342, 0.0474], ["C", 0.1667, 0.5, 0.0591], ["C", 0.3333, 0.8333, 0.0591], ["C", 0.1667, 1.0, 0.0591], ["C", 0.3333, 0.3333, 0.0591], ["C", 0.5, 0.6667, 0.0591], ["C", 0.5, 0.1667, 0.0591], ["C", 0.6667, 0.5, 0.0591], ["C", 0.8333, 0.8333, 0.0591], ["C", 0.6667, 1.0, 0.0591], ["C", 0.8333, 0.3333, 0.0591], ["C", 0.0, 0.6667, 0.0591], ["C", 0.0, 0.1667, 0.0591], ["Si", 0.1667, 0.5, 0.0947], ["Si", 0.3333, 0.8333, 0.0947], ["Si", 0.1667, 1.0, 0.0947], ["Si", 0.3333, 0.3333, 0.0947], ["Si", 0.5, 0.6667, 0.0947], ["Si", 0.5, 0.1667, 0.0947], ["Si", 0.6667, 0.5, 0.0947], ["Si", 0.8333, 0.8333, 0.0947], ["Si", 0.6667, 1.0, 0.0947], ["Si", 0.8333, 0.3333, 0.0947], ["Si", 0.0, 0.6667, 0.0947], ["Si", 0.0, 0.1667, 0.0947], ["C", 0.1667, 0.6667, 0.1066], ["C", 0.3333, 0.0, 0.1066], ["C", 0.1667, 0.1667, 0.1066], ["C", 0.3333, 0.5, 0.1066], ["C", 0.5, 0.8333, 0.1066], ["C", 0.5, 0.3333, 0.1066], ["C", 0.6667, 0.6667, 0.1066], ["C", 0.8333, 0.0, 0.1066], ["C", 0.6667, 0.1667, 0.1066], ["C", 0.8333, 0.5, 0.1066], ["C", 0.0, 0.8333, 0.1066], ["C", 0.0, 0.3333, 0.1066], ["Si", 0.1667, 0.6667, 0.1421], ["Si", 0.3333, 0.0, 0.1421], ["Si", 0.1667, 0.1667, 0.1421], ["Si", 0.3333, 0.5, 0.1421], ["Si", 0.5, 0.8333, 0.1421], ["Si", 0.5, 0.3333, 0.1421], ["Si", 0.6667, 0.6667, 0.1421], ["Si", 0.8333, 0.0, 0.1421], ["Si", 0.6667, 0.1667, 0.1421], ["Si", 0.8333, 0.5, 0.1421], ["Si", 0.0, 0.8333, 0.1421], ["Si", 0.0, 0.3333, 0.1421], ["C", 1.0, 0.5, 0.1538], ["C", 0.1667, 0.8333, 0.1538], ["C", 0.0, 0.0, 0.1538], ["C", 0.1667, 0.3333, 0.1538], ["C", 0.3333, 0.6667, 0.1538], ["C", 0.3333, 0.1667, 0.1538], ["C", 0.5, 0.5, 0.1538], ["C", 0.6667, 0.8333, 0.1538], ["C", 0.5, 1.0, 0.1538], ["C", 0.6667, 0.3333, 0.1538], ["C", 0.8333, 0.6667, 0.1538], ["C", 0.8333, 0.1667, 0.1538], ["Si", 1.0, 0.5, 0.1895], ["Si", 0.1667, 0.8333, 0.1895], ["Si", 0.0, 0.0, 0.1895], ["Si", 0.1667, 0.3333, 0.1895], ["Si", 0.3333, 0.6667, 0.1895], ["Si", 0.3333, 0.1667, 0.1895], ["Si", 0.5, 0.5, 0.1895], ["Si", 0.6667, 0.8333, 0.1895], ["Si", 0.5, 1.0, 0.1895], ["Si", 0.6667, 0.3333, 0.1895], ["Si", 0.8333, 0.6667, 0.1895], ["Si", 0.8333, 0.1667, 0.1895], ["C", 0.1667, 0.6667, 0.2013], ["C", 0.3333, 0.0, 0.2013], ["C", 0.1667, 0.1667, 0.2013], ["C", 0.3333, 0.5, 0.2013], ["C", 0.5, 0.8333, 0.2013], ["C", 0.5, 0.3333, 0.2013], ["C", 0.6667, 0.6667, 0.2013], ["C", 0.8333, 0.0, 0.2013], ["C", 0.6667, 0.1667, 0.2013], ["C", 0.8333, 0.5, 0.2013], ["C", 0.0, 0.8333, 0.2013], ["C", 0.0, 0.3333, 0.2013], ["H", 0.1667, 0.6667, 0.2215], ["H", 0.3333, 0.0, 0.2215], ["H", 0.1667, 0.1667, 0.2215], ["H", 0.3333, 0.5, 0.2215], ["H", 0.5, 0.8333, 0.2215], ["H", 0.5, 0.3333, 0.2215], ["H", 0.6667, 0.6667, 0.2215], ["H", 0.8333, 0.0, 0.2215], ["H", 0.6667, 0.1667, 0.2215], ["H", 0.8333, 0.5, 0.2215], ["H", 0.0, 0.8333, 0.2215], ["H", 0.0, 0.3333, 0.2215], ["O", 0.3378, 0.7045, 0.5469], ["Sr", 0.1382, 0.8082, 0.8109], ["N", 0.6556, 0.0548, 0.5421], ["Sr", 0.856, 0.3617, 0.5776], ["O", 0.0527, 0.5732, 0.8338], ["Sr", 0.2908, 0.6906, 0.6272], ["O", 0.9351, 0.7528, 0.7455], ["O", 0.3084, 0.0249, 0.7823], ["N", 0.8922, 0.0588, 0.9217], ["O", 0.5296, 0.831, 0.9204], ["O", 0.41, 0.5608, 0.5994], ["O", 0.2174, 0.4854, 0.6559], ["Sr", 0.1522, 0.9952, 0.7421], ["O", 0.9839, 0.521, 0.9103], ["O", 0.3072, 0.1422, 0.5476], ["O", 0.629, 0.2708, 0.8545], ["Sr", 0.8899, 0.6828, 0.6984], ["Sr", 0.1875, 0.9651, 0.6242], ["Sr", 0.1869, 0.6892, 0.9371], ["O", 0.3684, 0.9118, 0.5967], ["N", 0.3733, 0.66, 0.965], ["Sr", 0.8668, 0.9651, 0.6632], ["N", 0.6909, 0.6666, 0.5913], ["O", 0.7085, 0.7499, 0.6994], ["Sr", 0.2095, 0.0254, 0.6791], ["Sr", 0.051, 0.185, 0.8856], ["O", 0.9949, 0.9383, 0.8762], ["Sr", 0.292, 0.3402, 0.633], ["Al", 0.2046, 0.0051, 0.8804], ["O", 0.0111, 0.112, 0.7664], ["O", 0.0382, 0.7913, 0.6575], ["N", 0.9986, 0.8646, 0.5909], ["O", 0.6703, 0.3343, 0.5465], ["Sr", 0.4912, 0.6412, 0.6755], ["Sr", 0.143, 0.3167, 0.6993], ["Al", 0.9331, 0.2284, 0.7607], ["N", 0.3743, 0.2035, 0.9663], ["O", 0.3973, 0.4356, 0.703], ["O", 0.8648, 0.676, 0.5464], ["Sr", 0.5458, 0.2113, 0.7545], ["N", 0.2299, 0.8869, 0.9027], ["Al", 0.5602, 0.3377, 0.626], ["Sr", 0.4508, 0.4791, 0.9445], ["O", 0.3718, 0.0988, 0.7171], ["N", 0.0054, 0.3554, 0.7341], ["O", 0.0235, 0.509, 0.5463], ["Sr", 0.7977, 0.3901, 0.8198], ["Sr", 0.5124, 0.307, 0.6893], ["O", 0.6843, 0.8589, 0.9684], ["Sr", 0.7346, 0.8227, 0.9001], ["Sr", 0.8206, 0.9288, 0.7337], ["Sr", 0.1059, 0.118, 0.5778], ["Sr", 0.1292, 0.4168, 0.8206], ["O", 0.5708, 0.9606, 0.8122], ["Sr", 0.5821, 0.5581, 0.7341], ["Sr", 0.4678, 0.1007, 0.8243], ["O", 0.4689, 0.3373, 0.5962], ["O", 0.9852, 0.9937, 0.9698], ["Al", 0.852, 0.0157, 0.9542], ["O", 0.4699, 0.4872, 0.5485], ["N", 0.6826, 0.4304, 0.7833], ["N", 0.9505, 0.882, 0.815], ["N", 0.6657, 0.5076, 0.9796], ["Al", 0.5037, 0.1571, 0.9519], ["N", 0.4359, 0.1833, 0.6457], ["O", 0.6243, 0.7563, 0.7623], ["N", 0.6141, 0.2492, 0.9254], ["O", 0.0625, 0.5793, 0.6025], ["O", 0.0325, 0.0368, 0.7041], ["Sr", 0.8972, 0.504, 0.7525], ["O", 0.1043, 0.118, 0.6455], ["Sr", 0.88, 0.6418, 0.6211], ["Sr", 0.0433, 0.6756, 0.875], ["O", 0.8477, 0.1605, 0.9698], ["Sr", 0.8666, 0.285, 0.9311], ["Al", 0.0384, 0.9813, 0.8432], ["O", 0.7188, 0.3321, 0.6168], ["Sr", 0.9774, 0.3404, 0.6354], ["N", 0.7312, 0.1068, 0.7529], ["Al", 0.5255, 0.5058, 0.5802], ["Sr", 0.546, 0.8409, 0.5766], ["Sr", 0.5358, 0.3426, 0.8878], ["Al", 0.5157, 0.8386, 0.953], ["Sr", 0.1618, 0.0222, 0.9373], ["O", 0.5835, 0.5133, 0.6387], ["O", 0.9445, 0.3035, 0.7928], ["Sr", 0.132, 0.7571, 0.5691], ["O", 0.0261, 0.2794, 0.5935], ["Sr", 0.8187, 0.0355, 0.806], ["N", 0.4994, 0.9943, 0.9651], ["Sr", 0.5975, 0.0655, 0.6389], ["Sr", 0.4969, 0.0048, 0.8982], ["Sr", 0.7818, 0.2305, 0.708], ["Al", 0.5853, 0.6625, 0.6194], ["Sr", 0.4885, 0.1492, 0.5735], ["O", 0.2653, 0.1803, 0.8954], ["O", 0.0553, 0.1664, 0.8389], ["Sr", 0.7735, 0.6974, 0.7859], ["O", 0.9733, 0.4908, 0.9677], ["N", 0.2226, 0.9937, 0.8459], ["Sr", 0.2067, 0.4781, 0.5706], ["O", 0.697, 0.8113, 0.5473], ["N", 0.7237, 0.4269, 0.7168], ["O", 0.1467, 0.833, 0.9671], ["O", 0.9753, 0.9805, 0.5453], ["Al", 0.8378, 0.7899, 0.5684], ["Sr", 0.5114, 0.8893, 0.7701], ["Sr", 0.7992, 0.5294, 0.9371], ["O", 0.6361, 0.5745, 0.9131], ["O", 0.8114, 0.1615, 0.6653], ["N", 0.5739, 0.8062, 0.6357], ["Sr", 0.1752, 0.1351, 0.7979]]}, "definitions": "The barrier for holes is the channel's valence edge less the insulator's, and that for electrons is the insulator's conduction edge less the channel's. By our own rule, the glass's valence edge passes over one filled level for every 20 anions, which in oxides usually puts it 0.2 to 0.7 eV under the highest, and with nitrogen can put it further. Its conduction edge passes over up to as many empty levels that are spread over fewer than ten atoms.", "notes_on_the_results": {"why_null": "Most of this design's stacks have no gap, so charge can cross their interfaces and pin the line-up. The mean barriers are left null, as are those of each stack with no gap."}, "run_times": ["r²SCAN and HSE06 on the channel's crystal (8 atoms): 8 s on 16 vCPUs (Intel Xeon).", "melt, quench and vibrations of the glass with PET-MAD, 6 runs (108 atoms): 1,659 to 2,059 s each on 4 vCPUs (AMD EPYC).", "r²SCAN relaxation of the glass in the DFT code, 5 runs (108 atoms): 147 to 1,600 s each on 16 vCPUs (AMD EPYC, Intel Xeon).", "levels of the glass in the DFT code, once with HSE06 and twice with dielectric-dependent PBE0, 5 runs (108 atoms): 513 to 756 s each on 16 vCPUs (Intel Xeon).", "r²SCAN relaxation of the glass in the DFT code, with no result: 1,129 s on 16 vCPUs (Intel Xeon).", "melt and quench of the insulator on the channel with PET-MAD, 10 runs (280 atoms): 734 to 1,917 s each on 16 vCPUs (AMD EPYC, Intel Xeon).", "r²SCAN relaxation of the stack in the DFT code, 10 runs (376 atoms): 388 to 1,860 s each on 16 vCPUs (Intel Xeon)."]}